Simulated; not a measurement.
{"material": "amorphous TiO₂ on 3C-SiC", "family": "amorphous insulators on silicon, germanium and other cubic channels", "design": {"channel": "3C-SiC", "host": "Ti", "guest": null, "share": 0.4, "nitrogen": 0}, "what": "one periodic stack of amorphous TiO₂ and 3C-SiC(001), with two interfaces", "formula": "Ti28C60O76Si70", "method": "A stack is periodic, with two abrupt interfaces on 3C-SiC(001), and has no native oxide, interlayer, hydrogen or fixed charge. Both of the channel's faces end in Si. The insulator has just enough extra anions to take the electrons of the faces' cut bonds. The insulator was melted and quenched between the faces by the learned potential PET-MAD, with every mass set to 25 u, under restraints that keep the channel whole, its back bonds free of anions, the anions apart and the film unpolarised. Then r²SCAN relaxed it for up to about eight steps at one k-point, with the channel's inner planes held, and lined up the two sides by the potentials at their atoms. The insulator's edges are medians over 6 cells of the glass alone, which PET-MAD quenched and r²SCAN relaxed. They are from PBE0 with 1/ε∞ of exact exchange, in one snapshot of PET-MAD's zero-point and 300 K vibrations. The channel's edges are HSE06's at r²SCAN's lattice, with the valence edge raised as spin–orbit coupling raises r²SCAN's. The code is our DFT code, but for the channel's lattice and spin–orbit shift and the glass's ε∞, which are VASP's.", "check_against_measurements": {"summary": "This method failed its check, against internal photoemission from one group on 12 channels and photoemission from seven groups on silicon. Between channels, a change in the insulator's conduction edge over the channel's valence edge was 0.68 eV off (root mean square), where 0.5 was allowed and predicting no change gives 0.70. A change of insulator was 0.69 eV off for electrons, against 0.64, and 0.87 for holes, against 0.92. Without silica, both were about twice as far off as predicting no change. Against internal photoemission, the conduction edges of insulators other than silica lay 0.5 eV too low on silicon, on average, and 0.5 eV too high on germanium. Barriers for holes were 0.7 eV too high on average, and Al₂O₃'s and HfO₂'s on silicon 0.9 to 2.3 eV too high. Nine of the alloy channels weren't compared, SiGe among them. The channel's gap, which the barrier for electrons subtracts, is unchecked, as are the density, the permittivity and the bonds.", "properties": {}}, "caveats": ["The potential feels no long-range field, and it sets where the ions near the interface end up, and so the interface's dipole. Melting eight pairs again in r²SCAN moved their mean barriers by up to 0.7 eV, and the standard errors leave that out.", "A stack has a gap if r²SCAN gives it over 0.3 eV at its one k-point. The others are averaged in, and the mean is unsound if they are the majority.", "By our own rule, a cell is partly crystallised if its cations' strongest Bragg peak is over half a perfect crystal's. Glassy ones have 0.15 to 0.4 of it, and some lie between.", "The hybrid's gaps of these glasses can miss those of real films by about 2 eV either way. Silica's is 9.9 eV against a measured 8.9 (Afanas'ev and Stesmans, 2000)."], "this_stack": {"electron_barrier_ev": 0.724, "hole_barrier_ev": 1.715, "r2scan_gap_at_one_k_point_ev": 1.941}, "mean_of_all_stacks": {"electron_barrier_ev": 0.637, "hole_barrier_ev": 1.802, "percent_with_a_gap": 90.0}, "partly_crystallised": false, "strongest_bragg_peak_of_the_cations": 0.239, "mean_atom_of_the_channel_faces": {"bonds_to_insulator_anions": 2.0, "bonds_to_insulator_cations": 0.05, "bonds_along_the_face": 0.0, "share_with_under_four_bonds": 0.0}, "largest_force_left_ev_angstrom": 0.071, "quench_ps": 13.8, "structure_from_learned_potential": {"lattice_angstrom": [[8.708, 4.354, 0.0], [-4.354, 8.708, 0.0], [0.0, 0.0, 30.66]], "sites_fractional": [["Si", 0.9772, 0.9945, 0.422], ["Si", 0.263, 0.0784, 0.4314], ["Si", 0.1669, 0.407, 0.4328], ["Si", 0.5323, 0.5162, 0.4331], ["Si", 0.3965, 0.803, 0.4252], ["Si", 0.6923, 0.8995, 0.4245], ["Si", 0.6145, 0.2124, 0.4279], ["Si", 0.8946, 0.2975, 0.421], ["Si", 0.8202, 0.6072, 0.4217], ["Si", 0.1044, 0.7033, 0.4231], ["C", 0.2471, 0.2515, 0.3988], ["C", 0.3416, 0.9512, 0.3908], ["C", 0.453, 0.6489, 0.3933], ["C", 0.5533, 0.3593, 0.3938], ["C", 0.6437, 0.0543, 0.3918], ["C", 0.7516, 0.7536, 0.3889], ["C", 0.8547, 0.4522, 0.3877], ["C", 0.9423, 0.1473, 0.3874], ["C", 0.046, 0.849, 0.3887], ["C", 0.1496, 0.5489, 0.3904], ["Si", 0.0995, 0.2, 0.3561], ["Si", 0.1974, 0.8996, 0.3542], ["Si", 0.3032, 0.597, 0.3564], ["Si", 0.3992, 0.3021, 0.3594], ["Si", 0.4945, 0.0028, 0.356], ["Si", 0.5998, 0.6996, 0.3552], ["Si", 0.6996, 0.4027, 0.3549], ["Si", 0.7935, 0.099, 0.3538], ["Si", 0.8988, 0.8002, 0.3534], ["Si", 0.0032, 0.5004, 0.3536], ["C", 0.15, 0.05, 0.3195], ["C", 0.45, 0.15, 0.3195], ["C", 0.35, 0.45, 0.3195], ["C", 0.65, 0.55, 0.3195], ["C", 0.55, 0.85, 0.3195], ["C", 0.85, 0.95, 0.3195], ["C", 0.75, 0.25, 0.3195], ["C", 0.05, 0.35, 0.3195], ["C", 0.95, 0.65, 0.3195], ["C", 0.25, 0.75, 0.3195], ["Si", 0.0, 0.0, 0.284], ["Si", 0.3, 0.1, 0.284], ["Si", 0.2, 0.4, 0.284], ["Si", 0.5, 0.5, 0.284], ["Si", 0.4, 0.8, 0.284], ["Si", 0.7, 0.9, 0.284], ["Si", 0.6, 0.2, 0.284], ["Si", 0.9, 0.3, 0.284], ["Si", 0.8, 0.6, 0.284], ["Si", 0.1, 0.7, 0.284], ["C", 0.25, 0.25, 0.2485], ["C", 0.35, 0.95, 0.2485], ["C", 0.45, 0.65, 0.2485], ["C", 0.55, 0.35, 0.2485], ["C", 0.65, 0.05, 0.2485], ["C", 0.75, 0.75, 0.2485], ["C", 0.85, 0.45, 0.2485], ["C", 0.95, 0.15, 0.2485], ["C", 0.05, 0.85, 0.2485], ["C", 0.15, 0.55, 0.2485], ["Si", 0.1, 0.2, 0.213], ["Si", 0.2, 0.9, 0.213], ["Si", 0.3, 0.6, 0.213], ["Si", 0.4, 0.3, 0.213], ["Si", 0.5, 1.0, 0.213], ["Si", 0.6, 0.7, 0.213], ["Si", 0.7, 0.4, 0.213], ["Si", 0.8, 0.1, 0.213], ["Si", 0.9, 0.8, 0.213], ["Si", 1.0, 0.5, 0.213], ["C", 0.15, 0.05, 0.1775], ["C", 0.45, 0.15, 0.1775], ["C", 0.35, 0.45, 0.1775], ["C", 0.65, 0.55, 0.1775], ["C", 0.55, 0.85, 0.1775], ["C", 0.85, 0.95, 0.1775], ["C", 0.75, 0.25, 0.1775], ["C", 0.05, 0.35, 0.1775], ["C", 0.95, 0.65, 0.1775], ["C", 0.25, 0.75, 0.1775], ["Si", 0.0, 0.0, 0.142], ["Si", 0.3, 0.1, 0.142], ["Si", 0.2, 0.4, 0.142], ["Si", 0.5, 0.5, 0.142], ["Si", 0.4, 0.8, 0.142], ["Si", 0.7, 0.9, 0.142], ["Si", 0.6, 0.2, 0.142], ["Si", 0.9, 0.3, 0.142], ["Si", 0.8, 0.6, 0.142], ["Si", 0.1, 0.7, 0.142], ["C", 0.25, 0.25, 0.1065], ["C", 0.35, 0.95, 0.1065], ["C", 0.45, 0.65, 0.1065], ["C", 0.55, 0.35, 0.1065], ["C", 0.65, 0.05, 0.1065], ["C", 0.75, 0.75, 0.1065], ["C", 0.85, 0.45, 0.1065], ["C", 0.95, 0.15, 0.1065], ["C", 0.05, 0.85, 0.1065], ["C", 0.15, 0.55, 0.1065], ["Si", 0.103, 0.2038, 0.0698], ["Si", 0.2007, 0.904, 0.0715], ["Si", 0.297, 0.6005, 0.0717], ["Si", 0.3964, 0.3003, 0.0696], ["Si", 0.5039, 0.9999, 0.0703], ["Si", 0.6021, 0.6978, 0.0727], ["Si", 0.6998, 0.3987, 0.072], ["Si", 0.7955, 0.0986, 0.0694], ["Si", 0.8972, 0.8013, 0.0711], ["Si", 0.0009, 0.5006, 0.0719], ["C", 0.1544, 0.0541, 0.0328], ["C", 0.4537, 0.1503, 0.0334], ["C", 0.3406, 0.4529, 0.0337], ["C", 0.6508, 0.5487, 0.0377], ["C", 0.5542, 0.8432, 0.0368], ["C", 0.8427, 0.9475, 0.0323], ["C", 0.7469, 0.2518, 0.0346], ["C", 0.0511, 0.3549, 0.0347], ["C", 0.9507, 0.6507, 0.0375], ["C", 0.2489, 0.7537, 0.0375], ["Si", 0.9968, 0.0048, 0.0006], ["Si", 0.3135, 0.081, 0.9971], ["Si", 0.1823, 0.431, 0.9951], ["Si", 0.4961, 0.5112, 0.0038], ["Si", 0.4043, 0.788, 0.0045], ["Si", 0.6994, 0.862, 0.9961], ["Si", 0.5939, 0.2323, 0.9971], ["Si", 0.9013, 0.297, 0.0016], ["Si", 0.8066, 0.584, 0.0033], ["Si", 0.0941, 0.7185, 0.0033], ["O", 0.7121, 0.5392, 0.5336], ["O", 0.3612, 0.9237, 0.9756], ["Ti", 0.1557, 0.5998, 0.5268], ["O", 0.126, 0.1887, 0.7793], ["O", 0.9142, 0.0821, 0.8145], ["Ti", 0.1625, 0.8411, 0.664], ["Ti", 0.9708, 0.1319, 0.6727], ["O", 0.3684, 0.947, 0.5568], ["O", 0.6079, 0.717, 0.7498], ["O", 0.2958, 0.9393, 0.7075], ["Ti", 0.4994, 0.0372, 0.9313], ["Ti", 0.04, 0.5964, 0.7421], ["O", 0.9702, 0.2472, 0.8872], ["O", 0.948, 0.1512, 0.9768], ["Ti", 0.4516, 0.8942, 0.6035], ["Ti", 0.8244, 0.4391, 0.564], ["O", 0.4997, 0.5214, 0.6739], ["O", 0.4615, 0.2071, 0.5555], ["O", 0.6516, 0.0199, 0.5161], ["O", 0.8192, 0.0736, 0.6469], ["O", 0.2017, 0.4911, 0.4773], ["Ti", 0.4261, 0.0639, 0.7168], ["Ti", 0.1139, 0.3005, 0.584], ["Ti", 0.6038, 0.5896, 0.6303], ["O", 0.02, 0.2616, 0.6319], ["O", 0.4194, 0.0003, 0.7747], ["Ti", 0.7597, 0.0664, 0.5611], ["O", 0.5388, 0.7137, 0.5858], ["O", 0.1129, 0.7787, 0.536], ["O", 0.9364, 0.629, 0.7924], ["O", 0.3234, 0.8055, 0.6369], ["O", 0.1713, 0.3536, 0.9488], ["Ti", 0.0008, 0.24, 0.8276], ["Ti", 0.8976, 0.6238, 0.6618], ["O", 0.16, 0.4702, 0.7634], ["O", 0.5464, 0.8486, 0.4499], ["O", 0.8549, 0.4425, 0.9763], ["O", 0.0489, 0.9861, 0.7003], ["O", 0.4375, 0.4592, 0.7619], ["O", 0.1746, 0.7235, 0.7222], ["O", 0.3686, 0.723, 0.7977], ["O", 0.6489, 0.1833, 0.8045], ["O", 0.6289, 0.1575, 0.9517], ["Ti", 0.6344, 0.0978, 0.6567], ["O", 0.4301, 0.089, 0.6423], ["O", 0.1364, 0.1502, 0.5514], ["O", 0.2473, 0.754, 0.4494], ["O", 0.1065, 0.0443, 0.4505], ["O", 0.9613, 0.6541, 0.4498], ["Ti", 0.7203, 0.8183, 0.7175], ["O", 0.9327, 0.5277, 0.8811], ["O", 0.7649, 0.7188, 0.9757], ["O", 0.0485, 0.8595, 0.9761], ["O", 0.9012, 0.1894, 0.7266], ["O", 0.354, 0.246, 0.7231], ["O", 0.3166, 0.5904, 0.5504], ["Ti", 0.068, 0.3984, 0.8971], ["O", 0.4496, 0.6506, 0.9768], ["Ti", 0.102, 0.9596, 0.5611], ["O", 0.493, 0.027, 0.8738], ["O", 0.7629, 0.2542, 0.4501], ["O", 0.9165, 0.975, 0.5541], ["O", 0.5917, 0.2854, 0.6479], ["O", 0.3343, 0.0284, 0.4761], ["O", 0.1171, 0.9013, 0.7866], ["Ti", 0.2606, 0.321, 0.776], ["O", 0.6517, 0.5772, 0.8289], ["O", 0.7867, 0.5091, 0.6199], ["O", 0.3774, 0.2542, 0.8201], ["O", 0.7075, 0.7177, 0.6599], ["O", 0.1404, 0.5861, 0.975], ["Ti", 0.4726, 0.0794, 0.513], ["O", 0.6216, 0.9072, 0.952], ["O", 0.794, 0.2548, 0.5614], ["O", 0.0255, 0.4649, 0.5564], ["O", 0.5435, 0.3795, 0.976], ["O", 0.5846, 0.9484, 0.6934], ["O", 0.9771, 0.4941, 0.6957], ["O", 0.0237, 0.3375, 0.4511], ["Ti", 0.517, 0.6123, 0.7882], ["O", 0.4695, 0.5125, 0.4822], ["O", 0.2721, 0.3441, 0.6112], ["O", 0.6873, 0.5622, 0.4489], ["Ti", 0.5221, 0.3761, 0.7125], ["O", 0.6052, 0.1837, 0.7197], ["O", 0.1111, 0.9704, 0.6193], ["Ti", 0.75, 0.2549, 0.7598], ["Ti", 0.5074, 0.5647, 0.541], ["O", 0.5114, 0.2035, 0.4679], ["O", 0.3459, 0.149, 0.9501], ["Ti", 0.27, 0.8408, 0.7626], ["O", 0.0435, 0.712, 0.6398], ["O", 0.6296, 0.9946, 0.6015], ["O", 0.8926, 0.7255, 0.7131], ["O", 0.8113, 0.9404, 0.7518], ["O", 0.1476, 0.372, 0.8452], ["O", 0.5239, 0.4502, 0.5864], ["O", 0.8651, 0.3568, 0.8047], ["Ti", 0.4409, 0.2711, 0.6088], ["Ti", 0.9801, 0.0155, 0.7629], ["O", 0.8384, 0.9451, 0.4491], ["Ti", 0.488, 0.1126, 0.8205], ["Ti", 0.8383, 0.5343, 0.8301], ["O", 0.6887, 0.4168, 0.7387]]}, "structure_after_r2scan": {"lattice_angstrom": [[8.708, 4.354, 0.0], [-4.354, 8.708, 0.0], [0.0, 0.0, 30.66]], "sites_fractional": [["Si", 0.9818, 0.9956, 0.4207], ["Si", 0.267, 0.0761, 0.4314], ["Si", 0.1731, 0.4013, 0.4305], ["Si", 0.5375, 0.5103, 0.4323], ["Si", 0.3963, 0.8015, 0.4242], ["Si", 0.6961, 0.9001, 0.4236], ["Si", 0.6216, 0.207, 0.4267], ["Si", 0.8983, 0.2991, 0.4203], ["Si", 0.8209, 0.6078, 0.4217], ["Si", 0.1049, 0.7024, 0.423], ["C", 0.2507, 0.2488, 0.3982], ["C", 0.3439, 0.9508, 0.3903], ["C", 0.4549, 0.646, 0.3938], ["C", 0.556, 0.3554, 0.394], ["C", 0.6478, 0.0527, 0.3904], ["C", 0.7523, 0.7533, 0.3888], ["C", 0.855, 0.453, 0.3877], ["C", 0.9449, 0.1487, 0.3869], ["C", 0.0481, 0.8486, 0.3883], ["C", 0.151, 0.5473, 0.3904], ["Si", 0.1012, 0.1996, 0.3558], ["Si", 0.1986, 0.8997, 0.354], ["Si", 0.3036, 0.5967, 0.3564], ["Si", 0.401, 0.3009, 0.359], ["Si", 0.4963, 0.0025, 0.3556], ["Si", 0.6007, 0.6991, 0.3553], ["Si", 0.701, 0.4023, 0.3548], ["Si", 0.7962, 0.0994, 0.3534], ["Si", 0.8998, 0.8006, 0.3534], ["Si", 0.0036, 0.5006, 0.3536], ["C", 0.15, 0.05, 0.3195], ["C", 0.45, 0.15, 0.3195], ["C", 0.35, 0.45, 0.3195], ["C", 0.65, 0.55, 0.3195], ["C", 0.55, 0.85, 0.3195], ["C", 0.85, 0.95, 0.3195], ["C", 0.75, 0.25, 0.3195], ["C", 0.05, 0.35, 0.3195], ["C", 0.95, 0.65, 0.3195], ["C", 0.25, 0.75, 0.3195], ["Si", 0.0, 0.0, 0.284], ["Si", 0.3, 0.1, 0.284], ["Si", 0.2, 0.4, 0.284], ["Si", 0.5, 0.5, 0.284], ["Si", 0.4, 0.8, 0.284], ["Si", 0.7, 0.9, 0.284], ["Si", 0.6, 0.2, 0.284], ["Si", 0.9, 0.3, 0.284], ["Si", 0.8, 0.6, 0.284], ["Si", 0.1, 0.7, 0.284], ["C", 0.25, 0.25, 0.2485], ["C", 0.35, 0.95, 0.2485], ["C", 0.45, 0.65, 0.2485], ["C", 0.55, 0.35, 0.2485], ["C", 0.65, 0.05, 0.2485], ["C", 0.75, 0.75, 0.2485], ["C", 0.85, 0.45, 0.2485], ["C", 0.95, 0.15, 0.2485], ["C", 0.05, 0.85, 0.2485], ["C", 0.15, 0.55, 0.2485], ["Si", 0.1, 0.2, 0.213], ["Si", 0.2, 0.9, 0.213], ["Si", 0.3, 0.6, 0.213], ["Si", 0.4, 0.3, 0.213], ["Si", 0.5, 1.0, 0.213], ["Si", 0.6, 0.7, 0.213], ["Si", 0.7, 0.4, 0.213], ["Si", 0.8, 0.1, 0.213], ["Si", 0.9, 0.8, 0.213], ["Si", 1.0, 0.5, 0.213], ["C", 0.15, 0.05, 0.1775], ["C", 0.45, 0.15, 0.1775], ["C", 0.35, 0.45, 0.1775], ["C", 0.65, 0.55, 0.1775], ["C", 0.55, 0.85, 0.1775], ["C", 0.85, 0.95, 0.1775], ["C", 0.75, 0.25, 0.1775], ["C", 0.05, 0.35, 0.1775], ["C", 0.95, 0.65, 0.1775], ["C", 0.25, 0.75, 0.1775], ["Si", 0.0, 0.0, 0.142], ["Si", 0.3, 0.1, 0.142], ["Si", 0.2, 0.4, 0.142], ["Si", 0.5, 0.5, 0.142], ["Si", 0.4, 0.8, 0.142], ["Si", 0.7, 0.9, 0.142], ["Si", 0.6, 0.2, 0.142], ["Si", 0.9, 0.3, 0.142], ["Si", 0.8, 0.6, 0.142], ["Si", 0.1, 0.7, 0.142], ["C", 0.25, 0.25, 0.1065], ["C", 0.35, 0.95, 0.1065], ["C", 0.45, 0.65, 0.1065], ["C", 0.55, 0.35, 0.1065], ["C", 0.65, 0.05, 0.1065], ["C", 0.75, 0.75, 0.1065], ["C", 0.85, 0.45, 0.1065], ["C", 0.95, 0.15, 0.1065], ["C", 0.05, 0.85, 0.1065], ["C", 0.15, 0.55, 0.1065], ["Si", 0.103, 0.2029, 0.0698], ["Si", 0.2011, 0.9032, 0.0712], ["Si", 0.297, 0.6, 0.0716], ["Si", 0.3969, 0.2998, 0.0696], ["Si", 0.5037, 0.9994, 0.0703], ["Si", 0.6023, 0.6973, 0.0728], ["Si", 0.6995, 0.3983, 0.0719], ["Si", 0.7959, 0.0981, 0.0695], ["Si", 0.8977, 0.8003, 0.071], ["Si", 0.0011, 0.5003, 0.0719], ["C", 0.1543, 0.0533, 0.0325], ["C", 0.4533, 0.1496, 0.033], ["C", 0.3409, 0.452, 0.034], ["C", 0.6504, 0.5481, 0.0379], ["C", 0.5546, 0.8427, 0.0372], ["C", 0.8436, 0.9471, 0.0325], ["C", 0.7463, 0.2506, 0.0348], ["C", 0.0506, 0.3539, 0.0351], ["C", 0.9511, 0.6497, 0.0376], ["C", 0.249, 0.7526, 0.0373], ["Si", 0.9972, 0.0033, 0.0004], ["Si", 0.3129, 0.0802, 0.9968], ["Si", 0.1828, 0.4287, 0.9962], ["Si", 0.496, 0.5102, 0.004], ["Si", 0.4053, 0.7864, 0.0049], ["Si", 0.7012, 0.8607, 0.9972], ["Si", 0.5943, 0.2316, 0.9971], ["Si", 0.9002, 0.2969, 0.0024], ["Si", 0.8062, 0.5833, 0.0038], ["Si", 0.0948, 0.7153, 0.0031], ["O", 0.7467, 0.4594, 0.5307], ["O", 0.3646, 0.9225, 0.9759], ["Ti", 0.1901, 0.5348, 0.5312], ["O", 0.191, 0.1197, 0.7785], ["O", 0.946, 0.0414, 0.8003], ["Ti", 0.2127, 0.7681, 0.6625], ["Ti", 0.024, 0.0408, 0.665], ["O", 0.4053, 0.8841, 0.5505], ["O", 0.6574, 0.6363, 0.7438], ["O", 0.3566, 0.8579, 0.7068], ["Ti", 0.5024, 0.0328, 0.9323], ["Ti", 0.0872, 0.5195, 0.7398], ["O", 0.0292, 0.1565, 0.8813], ["O", 0.9483, 0.1517, 0.9768], ["Ti", 0.4935, 0.8322, 0.5967], ["Ti", 0.8619, 0.3624, 0.5605], ["O", 0.5752, 0.4469, 0.6715], ["O", 0.4928, 0.1438, 0.5535], ["O", 0.6781, 0.9663, 0.5117], ["O", 0.8658, 0.9792, 0.646], ["O", 0.2242, 0.4732, 0.4757], ["Ti", 0.4884, 0.9813, 0.7196], ["Ti", 0.1636, 0.2391, 0.5858], ["Ti", 0.6575, 0.5213, 0.6262], ["O", 0.0548, 0.1907, 0.6293], ["O", 0.4679, 0.9303, 0.7768], ["Ti", 0.7964, 0.9933, 0.5544], ["O", 0.578, 0.644, 0.5802], ["O", 0.1619, 0.7158, 0.5404], ["O", 0.9912, 0.5572, 0.7913], ["O", 0.3679, 0.7433, 0.6312], ["O", 0.177, 0.3413, 0.9516], ["Ti", 0.0673, 0.1801, 0.8229], ["Ti", 0.9517, 0.5474, 0.6581], ["O", 0.2141, 0.3951, 0.7587], ["O", 0.5442, 0.8556, 0.4494], ["O", 0.853, 0.4417, 0.9772], ["O", 0.105, 0.9015, 0.6991], ["O", 0.4975, 0.3819, 0.7539], ["O", 0.2194, 0.6498, 0.7202], ["O", 0.4159, 0.6446, 0.7932], ["O", 0.6899, 0.1159, 0.804], ["O", 0.6284, 0.1585, 0.9511], ["Ti", 0.6808, 0.0145, 0.6529], ["O", 0.4847, 0.0103, 0.6343], ["O", 0.1812, 0.0902, 0.5535], ["O", 0.249, 0.7525, 0.4481], ["O", 0.1095, 0.0455, 0.4497], ["O", 0.9618, 0.6539, 0.449], ["Ti", 0.77, 0.7386, 0.7119], ["O", 0.9456, 0.442, 0.8819], ["O", 0.7653, 0.7179, 0.9761], ["O", 0.0488, 0.8574, 0.9763], ["O", 0.9611, 0.1045, 0.7196], ["O", 0.4169, 0.1627, 0.7172], ["O", 0.348, 0.4956, 0.555], ["Ti", 0.088, 0.326, 0.8973], ["O", 0.4504, 0.6496, 0.9771], ["Ti", 0.1436, 0.8989, 0.5608], ["O", 0.5038, 0.9961, 0.8751], ["O", 0.7674, 0.2545, 0.4492], ["O", 0.9629, 0.9106, 0.5485], ["O", 0.6442, 0.204, 0.6474], ["O", 0.3323, 0.0233, 0.4773], ["O", 0.164, 0.8336, 0.7853], ["Ti", 0.3247, 0.2496, 0.7655], ["O", 0.6977, 0.4966, 0.8226], ["O", 0.8354, 0.4364, 0.6165], ["O", 0.4219, 0.2079, 0.8156], ["O", 0.7669, 0.6533, 0.6536], ["O", 0.1415, 0.5813, 0.9754], ["Ti", 0.4952, 0.0302, 0.5067], ["O", 0.6268, 0.9082, 0.953], ["O", 0.8269, 0.1793, 0.5599], ["O", 0.0637, 0.3937, 0.5564], ["O", 0.5423, 0.3784, 0.9762], ["O", 0.6291, 0.8661, 0.6897], ["O", 0.0325, 0.4186, 0.6915], ["O", 0.0278, 0.3404, 0.4502], ["Ti", 0.5645, 0.5338, 0.7825], ["O", 0.4847, 0.4805, 0.4819], ["O", 0.3202, 0.2675, 0.6172], ["O", 0.6875, 0.5685, 0.4496], ["Ti", 0.6002, 0.2906, 0.7081], ["O", 0.6675, 0.0931, 0.7181], ["O", 0.1449, 0.909, 0.6204], ["Ti", 0.8164, 0.157, 0.7614], ["Ti", 0.5389, 0.4973, 0.5404], ["O", 0.529, 0.1714, 0.4677], ["O", 0.3454, 0.1421, 0.9486], ["Ti", 0.3145, 0.7656, 0.761], ["O", 0.0977, 0.6388, 0.637], ["O", 0.6814, 0.9143, 0.5964], ["O", 0.9405, 0.6428, 0.7107], ["O", 0.859, 0.8602, 0.7475], ["O", 0.1735, 0.329, 0.8457], ["O", 0.5709, 0.3792, 0.5867], ["O", 0.9217, 0.2898, 0.8], ["Ti", 0.4891, 0.2034, 0.6076], ["Ti", 0.0269, 0.938, 0.7569], ["O", 0.8434, 0.946, 0.447], ["Ti", 0.5242, 0.059, 0.8205], ["Ti", 0.8827, 0.4591, 0.8265], ["O", 0.7583, 0.3243, 0.7352]]}, "definitions": "The barrier for holes is the channel's valence edge less the insulator's, and that for electrons is the insulator's conduction edge less the channel's. By our own rule, the glass's valence edge passes over one filled level for every 20 anions, which in oxides usually puts it 0.2 to 0.7 eV under the highest, and with nitrogen can put it further. Its conduction edge passes over up to as many empty levels that are spread over fewer than ten atoms.", "run_times": ["r²SCAN and HSE06 on the channel's crystal in our DFT code (8 atoms): 9 s on 16 vCPUs (AMD EPYC).", "melt, quench and vibrations of the glass with PET-MAD, 6 runs (105 atoms): 1,273 to 3,228 s each on 4 vCPUs (AMD EPYC, Intel Xeon).", "r²SCAN relaxation of the glass in our DFT code, 6 runs (105 atoms): 143 to 1,404 s each on 16 vCPUs (AMD EPYC, Intel Xeon).", "levels of the glass in our DFT code, once with HSE06 and twice with dielectric-dependent PBE0, 6 runs (105 atoms): 282 to 732 s each on 16 vCPUs (AMD EPYC).", "melt and quench of the insulator on the channel with PET-MAD, 10 runs (234 atoms): 1,028 to 2,105 s each on 16 vCPUs (AMD EPYC, Intel Xeon).", "r²SCAN relaxation of the stack in our DFT code, 10 runs (234 atoms): 140 to 451 s each on 16 vCPUs (Intel Xeon)."]}